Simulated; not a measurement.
{"material": "amorphous SiO₂/largely crystalline HfO₂ with an oxide layer of 50% Al and 50% Na", "family": "dipole layers between amorphous silica and largely crystalline hafnia", "design": {"dopant": "Na", "codopant": "Al", "share": 50}, "added_cations_1e14_per_cm2": {"Al": 3.63, "Na": 3.63}, "method": "Learned potentials made this structure. NEP89 quenched the two films, and PET-MAD relaxed them, and then, with every mass set to 25 u, melted the middle of the stack at 5000 K, held it at 3200 K for 4.5 ps, cooled it to 1400 K in 9 ps and then to 100 K, and relaxed it. r²SCAN at 500 eV (PAW, Γ point, dipole correction) then relaxed it for up to 12 steps, towards 0.12 eV/Å. Atoms tagged 0 stayed where the potentials put them, and those tagged 2 moved as one body. The undoped stacks' and crystalline oxides' values were calculated beforehand in the DFT code, with the same PAW files. A threshold shift is the vacuum step of a blank, which is the same stack with a layer of HfO₂, less this stack's.", "check_against_measurements": "This method missed its check: for six elements, differences between mean shifts were 0.32 V off, where 0.25 was allowed and predicting no change gives 0.44. That supports a large change's direction, and not its size. The other quantities are unchecked. Measured with Al alone, in other stacks: +40 mV for each 10¹⁴/cm² (Suarez-Segovia et al., IEEE Electron Device Letters), and +0.12 V for 0.56 nm of its oxide (Zheng et al., IEEE Transactions on Electron Devices, 2022). No measured shift was compared for Na.", "limits": "There is no silicon channel, gate metal or fixed charge, and the layer was put at the interface by hand. The potentials have no explicit long-range electrostatics. PET-MAD's energies favour large dipoles more than r²SCAN's do, so it probably exaggerates differences between layers. The slab's free faces can set its gap. The melt's height is fixed by an assumed volume for each oxide, which the added thickness mostly repeats.", "note": "This is one small glass. Its step scatters from glass to glass by 0.6 to 1.2 V, depending on the layer, so only the mean of many is a prediction. A state's shares are as the DFT code divides it among the atoms, and another division would give other shares.", "zero_of_the_shifts": "The blank only adds HfO₂ to HfO₂, which should shift nothing, yet its vacuum step lies 0.26 ± 0.05 V from that of the stack with no layer, for an unknown cause. So the zero of these shifts is unsure by about that much, and those from the blank were mostly more negative than the measured ones.", "threshold_shift_of_all_cells_V": {"mean": -0.811, "standard_error": 0.077, "cells": 125, "mean_from_the_stack_with_no_layer": -0.545}, "r2SCAN": {"vacuum_step_hafnia_less_silica_eV": -1.554, "slab_gap_eV": 3.73, "highest_filled_state_shares": {"O": 0.93, "Si": 0.01, "Hf": 0.01, "Na": 0.02, "Al": 0.03}, "lowest_empty_state_shares": {"O": 0.41, "Si": 0.0, "Hf": 0.59, "Na": 0.0, "Al": 0.0}, "threshold_shift_V": 0.131, "largest_force_left_eV_per_angstrom": 0.087, "dopants": {"Al": {"effective_coordination_number": 3.94, "oxygen_bond_angstrom": 1.764, "share_of_its_oxygens_on_Si": 0.6, "share_of_its_oxygens_on_Hf": 0.4}, "Na": {"effective_coordination_number": 4.39, "oxygen_bond_angstrom": 2.368, "share_of_its_oxygens_on_Si": 0.44, "share_of_its_oxygens_on_Hf": 0.5}}, "Si_O_Si_bridges": 42, "oxygens_on_one_Si": 12, "O_O_bonds": 0}, "structure_from_the_learned_potentials": {"cell_angstrom": [10.5, 10.5, 28.0], "elements": "O O Si O O O O O O Si Si O Si Si Si O O O Si O O O Si O O O Si Si O O Si O O O Si O Si O O Si O O O O O Si O Si O Si Si O O Si Si Si O O O O O Si O O O O Si Si O O O O Hf Hf O Hf O O Hf O Hf O O Hf Hf O Hf O Hf O O O O O O Hf O O O O O Hf O Hf O O Hf Hf O O Hf O O O O O O O O O Hf O O O O Hf O O Hf Hf Hf O O Hf O Hf Hf O O O O O Hf O Na Na O O Al Na O O Al Al Na O Al O O O", "tags": "1000010001111101010001000001111010010001110111011001110010010001001010101112121211112221212222111111221111212121222121221211221211112222222211221111111111111111", "positions_angstrom": [[5.366, 4.262, 10.069], [2.27, 1.735, 8.254], [4.449, 5.534, 6.057], [8.019, 7.15, 5.064], [8.524, 3.012, 6.288], [1.31, 7.284, 10.576], [5.318, 6.712, 5.316], [0.569, 9.319, 8.504], [6.514, 10.289, 7.554], [2.781, 0.722, 9.491], [2.876, 7.121, 11.228], [5.898, 8.343, 9.534], [8.476, 8.792, 15.627], [0.846, 1.424, 11.642], [6.81, 8.898, 8.372], [8.854, 10.12, 14.787], [5.598, 1.404, 5.691], [8.356, 9.025, 9.012], [6.651, 0.181, 5.956], [6.735, 7.722, 7.262], [9.37, 0.597, 7.708], [4.472, 0.643, 13.192], [8.494, 4.187, 7.401], [1.124, 5.967, 8.18], [9.398, 8.479, 6.755], [2.342, 7.92, 7.033], [1.857, 1.486, 6.666], [9.92, 3.655, 10.037], [4.02, 1.195, 10.407], [4.061, 3.936, 12.425], [8.314, 4.694, 12.391], [7.057, 4.287, 8.102], [3.435, 2.595, 14.639], [2.818, 5.676, 5.963], [5.484, 4.293, 8.446], [10.326, 2.247, 10.668], [4.62, 2.615, 6.189], [8.17, 0.663, 5.519], [8.886, 5.684, 6.985], [5.499, 8.574, 11.092], [2.786, 6.656, 12.73], [6.215, 7.612, 12.124], [1.88, 10.378, 6.434], [3.878, 8.36, 11.082], [8.674, 6.238, 12.564], [1.544, 5.864, 9.726], [4.791, 5.529, 7.652], [2.813, 3.352, 13.335], [5.899, 10.122, 11.321], [1.972, 9.331, 7.668], [1.638, 6.504, 6.713], [8.654, 4.234, 10.846], [1.941, 2.382, 12.355], [5.486, 3.786, 11.638], [9.27, 1.555, 6.384], [6.573, 7.714, 5.642], [3.12, 5.865, 10.143], [0.367, 1.914, 6.108], [4.869, 4.063, 5.457], [5.964, 2.221, 11.708], [4.868, 2.918, 7.791], [9.285, 6.987, 6.103], [3.149, 9.836, 8.66], [6.682, 4.514, 12.471], [9.59, 3.572, 8.429], [6.321, 9.27, 5.17], [5.008, 0.905, 11.7], [9.541, 9.507, 8.011], [1.604, 0.452, 10.57], [3.066, 2.214, 5.869], [0.671, 4.663, 10.308], [0.346, 6.641, 5.711], [4.65, 3.993, 18.808], [8.387, 4.454, 18.752], [9.99, 0.6, 19.303], [3.072, 0.787, 21.399], [6.805, 6.081, 19.256], [8.321, 9.879, 20.92], [4.45, 10.3, 18.131], [6.57, 7.474, 22.933], [10.049, 1.929, 17.287], [9.971, 8.273, 16.006], [10.006, 5.825, 19.248], [6.77, 1.9, 17.337], [10.071, 6.035, 21.41], [3.067, 4.661, 22.884], [8.325, 3.37, 22.506], [2.976, 0.504, 19.282], [4.823, 8.622, 22.504], [8.334, 5.837, 17.196], [1.323, 7.151, 21.118], [4.82, 1.906, 21.113], [4.822, 7.153, 21.115], [3.069, 9.911, 22.867], [4.818, 2.072, 17.915], [8.449, 9.81, 18.756], [8.458, 0.64, 17.262], [2.856, 7.268, 15.618], [0.282, 2.879, 15.766], [10.118, 8.549, 18.602], [10.07, 7.473, 22.933], [3.072, 6.034, 21.41], [4.074, 0.17, 16.21], [1.349, 4.618, 18.916], [2.759, 3.364, 18.499], [8.319, 3.173, 17.124], [6.57, 6.037, 21.407], [1.545, 6.792, 14.247], [10.075, 2.22, 22.926], [6.627, 3.419, 18.944], [8.322, 8.625, 22.505], [0.824, 8.546, 13.768], [8.326, 4.629, 20.927], [1.326, 1.905, 21.108], [1.317, 9.876, 20.92], [7.735, 8.612, 17.17], [6.574, 9.917, 22.876], [3.185, 5.793, 19.309], [4.827, 9.878, 20.921], [10.076, 4.663, 22.884], [1.216, 9.922, 18.789], [3.071, 2.217, 22.933], [0.029, 5.789, 15.31], [1.459, 6.034, 17.496], [4.817, 4.627, 20.927], [4.821, 3.37, 22.508], [10.259, 3.334, 18.739], [6.572, 4.664, 22.878], [3.353, 6.972, 17.513], [6.528, 6.83, 17.492], [10.118, 6.784, 17.23], [1.033, 0.541, 17.17], [8.32, 7.154, 21.116], [10.073, 0.786, 21.4], [6.571, 2.223, 22.929], [1.322, 8.62, 22.504], [6.571, 0.788, 21.401], [3.074, 7.471, 22.936], [10.071, 9.915, 22.875], [8.323, 1.905, 21.113], [8.772, 8.873, 12.417], [6.477, 0.216, 18.843], [1.324, 3.369, 22.506], [1.322, 4.625, 20.925], [8.031, 1.644, 13.828], [2.624, 2.171, 16.65], [7.52, 7.768, 14.806], [9.172, 3.822, 13.485], [9.958, 9.631, 13.397], [9.622, 7.804, 10.748], [4.949, 5.483, 17.323], [0.016, 0.642, 12.75], [4.624, 1.258, 14.836], [0.04, 4.15, 14.6], [2.075, 9.644, 15.508], [1.691, 4.468, 13.852], [7.712, 7.64, 13.016], [6.218, 1.726, 15.454], [2.654, 8.762, 18.047], [5.087, 8.195, 17.811]]}, "structure_after_r2SCAN": {"cell_angstrom": [10.5, 10.5, 28.0], "elements": "O O Si O O O O O O Si Si O Si Si Si O O O Si O O O Si O O O Si Si O O Si O O O Si O Si O O Si O O O O O Si O Si O Si Si O O Si Si Si O O O O O Si O O O O Si Si O O O O Hf Hf O Hf O O Hf O Hf O O Hf Hf O Hf O Hf O O O O O O Hf O O O O O Hf O Hf O O Hf Hf O O Hf O O O O O O O O O Hf O O O O Hf O O Hf Hf Hf O O Hf O Hf Hf O O O O O Hf O Na Na O O Al Na O O Al Al Na O Al O O O", "tags": "1000010001111101010001000001111010010001110111011001110010010001001010101112121211112221212222111111221111212121222121221211221211112222222211221111111111111111", "positions_angstrom": [[5.311, 4.282, 10.05], [2.27, 1.735, 8.254], [4.449, 5.534, 6.057], [8.019, 7.15, 5.064], [8.524, 3.012, 6.288], [1.207, 7.287, 10.567], [5.318, 6.712, 5.316], [0.569, 9.319, 8.504], [6.514, 10.289, 7.554], [2.736, 0.723, 9.477], [2.796, 7.23, 11.17], [5.826, 8.464, 9.513], [8.047, 9.16, 15.342], [0.758, 1.511, 11.579], [6.81, 8.898, 8.372], [8.383, 10.438, 14.428], [5.598, 1.404, 5.691], [8.351, 9.011, 9.006], [6.651, 0.181, 5.956], [6.735, 7.722, 7.262], [9.37, 0.597, 7.708], [4.119, 0.767, 13.126], [8.494, 4.187, 7.401], [1.124, 5.967, 8.18], [9.398, 8.479, 6.755], [2.342, 7.92, 7.033], [1.857, 1.486, 6.666], [9.862, 3.704, 10.028], [3.96, 1.273, 10.355], [3.906, 4.127, 12.339], [8.175, 4.844, 12.289], [7.057, 4.287, 8.102], [3.146, 2.857, 14.514], [2.818, 5.676, 5.963], [5.484, 4.293, 8.446], [10.176, 2.266, 10.629], [4.62, 2.615, 6.189], [8.17, 0.663, 5.519], [8.886, 5.684, 6.985], [5.326, 8.681, 11.035], [2.781, 6.852, 12.695], [5.948, 7.619, 12.023], [1.88, 10.378, 6.434], [3.704, 8.525, 10.941], [8.48, 6.4, 12.441], [1.505, 5.876, 9.729], [4.791, 5.529, 7.652], [2.595, 3.594, 13.184], [5.741, 10.196, 11.408], [1.972, 9.331, 7.668], [1.638, 6.504, 6.713], [8.592, 4.366, 10.773], [1.805, 2.573, 12.199], [5.346, 3.876, 11.625], [9.27, 1.555, 6.384], [6.573, 7.714, 5.642], [3.081, 5.945, 10.138], [0.367, 1.914, 6.108], [4.869, 4.063, 5.457], [5.787, 2.303, 11.807], [4.868, 2.918, 7.791], [9.285, 6.987, 6.103], [3.149, 9.836, 8.66], [6.564, 4.603, 12.416], [9.59, 3.572, 8.429], [6.321, 9.27, 5.17], [4.828, 0.984, 11.708], [9.541, 9.507, 8.011], [1.542, 0.505, 10.556], [3.066, 2.214, 5.869], [0.651, 4.661, 10.316], [0.346, 6.641, 5.711], [4.267, 4.411, 18.479], [8.0, 4.887, 18.426], [9.617, 1.032, 18.964], [2.665, 1.243, 21.05], [6.424, 6.524, 18.883], [7.914, 10.335, 20.571], [4.084, 10.644, 17.951], [6.163, 7.93, 22.584], [9.681, 2.323, 17.094], [9.562, 8.665, 15.662], [9.612, 6.264, 18.903], [6.403, 2.291, 17.087], [9.664, 6.491, 21.061], [2.66, 5.117, 22.534], [7.918, 3.826, 22.157], [2.555, 0.973, 18.944], [4.416, 9.078, 22.155], [7.974, 6.234, 16.844], [0.916, 7.607, 20.768], [4.413, 2.362, 20.764], [4.415, 7.609, 20.766], [2.662, 10.367, 22.518], [4.452, 2.496, 17.616], [8.076, 10.211, 18.433], [8.096, 1.026, 16.946], [2.48, 7.768, 15.394], [0.14, 3.376, 15.763], [9.736, 8.961, 18.255], [9.663, 7.929, 22.584], [2.664, 6.49, 21.061], [3.71, 0.469, 16.047], [0.957, 5.012, 18.572], [2.381, 3.76, 18.26], [7.976, 3.552, 16.828], [6.164, 6.493, 21.058], [1.318, 7.066, 14.004], [9.668, 2.677, 22.577], [6.249, 3.855, 18.631], [7.914, 9.081, 22.156], [0.504, 8.708, 13.427], [7.919, 5.085, 20.578], [0.918, 2.361, 20.759], [0.91, 10.333, 20.57], [7.322, 9.042, 16.87], [6.167, 10.373, 22.527], [2.791, 6.203, 18.987], [4.42, 10.334, 20.572], [9.669, 5.119, 22.535], [0.841, 10.31, 18.448], [2.664, 2.673, 22.584], [-0.244, 6.139, 15.033], [1.096, 6.472, 17.204], [4.41, 5.083, 20.578], [4.414, 3.826, 22.159], [9.839, 3.751, 18.534], [6.165, 5.12, 22.529], [3.0, 7.391, 17.251], [6.149, 7.211, 17.082], [9.751, 7.188, 16.904], [0.61, 0.859, 16.812], [7.913, 7.61, 20.767], [9.666, 1.242, 21.051], [6.164, 2.68, 22.58], [0.915, 9.077, 22.155], [6.164, 1.244, 21.052], [2.667, 7.927, 22.587], [9.664, 10.371, 22.526], [7.916, 2.361, 20.764], [8.473, 9.018, 12.205], [6.123, 0.659, 18.595], [0.917, 3.826, 22.157], [0.915, 5.082, 20.576], [7.59, 1.963, 13.619], [2.266, 2.45, 16.499], [7.132, 8.022, 14.611], [9.014, 3.989, 13.393], [9.623, 9.824, 13.185], [9.523, 7.778, 10.765], [4.553, 5.882, 16.981], [-0.042, 0.774, 12.737], [4.296, 1.513, 14.706], [-0.151, 4.465, 14.458], [1.751, 10.087, 15.03], [1.46, 4.725, 13.629], [7.458, 7.773, 12.857], [5.894, 2.022, 15.216], [2.358, 9.143, 17.931], [4.754, 8.579, 17.526]]}, "run_times": ["melt and quench of 2 cells with the learned potential PET-MAD, 64 runs (160 atoms): 2,497 to 6,176 s each on 4 vCPUs (AMD EPYC, Intel Xeon).", "r²SCAN relaxation, 125 runs (160 atoms): 102 to 936 s each on 16 vCPUs (AMD EPYC, Intel Xeon).", "HSE06 single point, 4 runs (160 atoms): 386 to 855 s each on 16 vCPUs (AMD EPYC, Intel Xeon)."]}